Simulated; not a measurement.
{"material": "amorphous SiO₂/largely crystalline HfO₂ with an oxide layer of 75% Ta and 25% Li", "family": "dipole layers between amorphous silica and largely crystalline hafnia", "design": {"dopant": "Li", "codopant": "Ta", "share": 75}, "added_cations_1e14_per_cm2": {"Li": 1.81, "Ta": 5.44}, "method": "Learned potentials made this structure. NEP89 quenched the two films, and PET-MAD relaxed them, and then, with every mass set to 25 u, melted the middle of the stack at 5000 K, held it at 3200 K for 4.5 ps, cooled it to 1400 K in 9 ps and then to 100 K, and relaxed it. r²SCAN at 500 eV (PAW, Γ point, dipole correction) then relaxed it for up to 12 steps, towards 0.12 eV/Å. Atoms tagged 0 stayed where the potentials put them, and those tagged 2 moved as one body. The undoped stacks' and crystalline oxides' values were calculated beforehand in the DFT code, with the same PAW files. A threshold shift is the vacuum step of a blank, which is the same stack with a layer of HfO₂, less this stack's.", "check_against_measurements": "This method missed its check: for six elements, differences between mean shifts were 0.32 V off, where 0.25 was allowed and predicting no change gives 0.44. That supports a large change's direction, and not its size. The other quantities are unchecked. No measured shift was compared for Li.", "limits": "There is no silicon channel, gate metal or fixed charge, and the layer was put at the interface by hand. The potentials have no explicit long-range electrostatics. PET-MAD's energies favour large dipoles more than r²SCAN's do, so it probably exaggerates differences between layers. The slab's free faces can set its gap. The melt's height is fixed by an assumed volume for each oxide, which the added thickness mostly repeats.", "note": "This is one small glass. Its step scatters from glass to glass by 0.6 to 1.2 V, depending on the layer, so only the mean of many is a prediction. A state's shares are as the DFT code divides it among the atoms, and another division would give other shares.", "zero_of_the_shifts": "The blank only adds HfO₂ to HfO₂, which should shift nothing, yet its vacuum step lies 0.26 ± 0.05 V from that of the stack with no layer, for an unknown cause. So the zero of these shifts is unsure by about that much, and those from the blank were mostly more negative than the measured ones.", "threshold_shift_of_all_cells_V": {"mean": -0.517, "standard_error": 0.08, "cells": 126, "mean_from_the_stack_with_no_layer": -0.257}, "r2SCAN": {"vacuum_step_hafnia_less_silica_eV": -0.236, "slab_gap_eV": 3.43, "highest_filled_state_shares": {"O": 0.95, "Si": 0.0, "Hf": 0.05, "Ta": 0.0, "Li": 0.0}, "lowest_empty_state_shares": {"O": 0.38, "Si": 0.02, "Hf": 0.06, "Ta": 0.54, "Li": 0.0}, "threshold_shift_V": -1.357, "largest_force_left_eV_per_angstrom": 0.08, "dopants": {"Li": {"effective_coordination_number": 3.66, "oxygen_bond_angstrom": 1.927, "share_of_its_oxygens_on_Si": 0.12, "share_of_its_oxygens_on_Hf": 1.0}, "Ta": {"effective_coordination_number": 5.04, "oxygen_bond_angstrom": 1.947, "share_of_its_oxygens_on_Si": 0.2, "share_of_its_oxygens_on_Hf": 0.83}}, "Si_O_Si_bridges": 44, "oxygens_on_one_Si": 8, "O_O_bonds": 0}, "structure_from_the_learned_potentials": {"cell_angstrom": [10.5, 10.5, 29.0], "elements": "O O O Si O O Si O O Si Si Si O O Si Si O Si O Si O Si Si Si O O Si O Si O O O Si Si O O Si O O Si O O Si O O O O O O O O O O Si O Si Si O O Si O O O O O O O O Si O O O O O O O Hf Hf Hf Hf Hf Hf O Hf O Hf O O O O Hf O Hf O O O Hf O O Hf O O O O O O Hf Hf O O O O Hf Hf O O O O O O O O O O Hf O O O O O Hf Hf Hf Hf O Hf O Hf O O O O O Hf O Ta O O O Ta Li Ta Ta Ta O O Ta O O O Li O O O O O O O", "tags": "100100001000001110111101111100100010100001000010111100110001100001110101211222212111111212221122221122111111212121212111212221212211222212121221111111111111111111111111", "positions_angstrom": [[1.15, 0.042, 12.535], [1.394, 6.51, 7.299], [8.62, 4.161, 5.041], [0.382, 6.734, 10.911], [8.257, 10.079, 8.581], [5.277, 7.773, 5.513], [3.845, 8.242, 6.081], [9.301, 0.424, 6.48], [5.442, 8.07, 10.15], [4.896, 7.31, 8.792], [1.675, 0.043, 8.667], [8.517, 4.153, 8.169], [9.757, 8.275, 7.213], [2.667, 0.768, 7.63], [8.46, 10.288, 10.188], [6.94, 2.484, 10.969], [5.57, 2.391, 11.854], [6.628, 7.547, 6.367], [4.043, 6.049, 9.387], [2.417, 0.817, 13.096], [4.049, 2.023, 9.78], [4.36, 2.952, 16.464], [4.367, 3.67, 6.084], [5.741, 7.257, 11.549], [9.673, 9.955, 14.149], [1.041, 1.508, 18.856], [8.208, 5.207, 11.054], [0.564, 8.224, 11.593], [2.022, 5.938, 5.916], [6.277, 7.185, 7.934], [7.726, 1.073, 10.863], [3.202, 4.806, 5.95], [3.911, 0.792, 6.619], [8.727, 9.536, 7.13], [6.48, 2.77, 9.424], [3.847, 7.892, 7.685], [0.846, 9.783, 11.184], [3.892, 2.138, 5.661], [4.679, 3.568, 7.673], [0.535, 7.675, 8.019], [0.061, 2.708, 6.21], [7.882, 3.679, 11.571], [7.195, 4.681, 5.712], [7.486, 8.92, 6.299], [1.434, 8.998, 8.263], [0.747, 5.16, 5.199], [2.753, 0.156, 16.798], [3.81, 9.864, 5.838], [10.479, 7.046, 9.388], [10.023, 10.409, 10.545], [10.228, 5.269, 15.969], [2.854, 2.083, 12.216], [7.202, 4.192, 7.25], [10.064, 4.243, 5.861], [9.63, 5.887, 11.562], [3.42, 5.724, 10.867], [5.148, 2.332, 8.602], [7.341, 6.294, 5.65], [0.371, 0.977, 8.466], [4.048, 2.642, 11.285], [2.066, 10.3, 10.222], [2.702, 7.331, 5.327], [9.688, 4.899, 7.312], [8.979, 2.593, 8.286], [5.714, 4.137, 5.234], [1.821, 5.996, 10.991], [3.722, 4.198, 11.185], [8.348, 5.029, 9.474], [9.943, 1.676, 7.334], [4.299, 6.598, 11.912], [5.21, 1.019, 7.615], [6.2, 8.107, 12.852], [9.983, 0.847, 23.959], [7.717, 4.12, 17.991], [3.099, 2.033, 20.137], [1.234, 3.24, 21.943], [2.987, 4.658, 22.424], [1.234, 1.995, 23.531], [8.24, 7.24, 23.534], [8.306, 10.088, 15.972], [6.486, 4.659, 22.423], [6.678, 0.418, 18.74], [4.638, 4.836, 18.509], [8.09, 3.392, 19.795], [9.967, 0.617, 16.722], [3.441, 7.278, 15.954], [6.473, 4.456, 20.367], [8.245, 8.489, 21.951], [4.84, 10.015, 18.554], [1.236, 5.768, 22.144], [9.987, 9.904, 22.437], [1.238, 8.489, 21.95], [1.276, 8.256, 19.868], [10.0, 8.492, 16.158], [9.99, 8.536, 23.913], [2.985, 8.538, 23.907], [8.235, 1.993, 23.529], [2.984, 3.29, 23.899], [4.885, 6.504, 14.796], [4.688, 3.358, 19.815], [9.984, 3.289, 23.904], [4.735, 0.519, 22.14], [8.274, 6.791, 18.107], [9.93, 7.357, 19.982], [8.412, 9.522, 18.372], [2.927, 4.499, 20.374], [4.76, 8.165, 19.546], [0.944, 9.888, 15.916], [4.737, 5.772, 22.136], [2.91, 3.557, 16.088], [6.483, 3.289, 23.895], [2.413, 8.795, 15.129], [2.984, 9.906, 22.433], [6.283, 5.527, 17.692], [2.99, 6.095, 23.952], [2.824, 9.734, 20.245], [8.238, 0.516, 22.144], [9.966, 4.085, 20.257], [7.316, 8.433, 16.296], [4.824, 7.301, 17.633], [2.985, 0.849, 23.955], [6.322, 2.021, 19.773], [1.233, 0.517, 22.146], [4.733, 3.246, 21.94], [6.485, 9.907, 22.432], [5.637, 3.922, 16.353], [6.487, 6.096, 23.951], [3.781, 10.437, 13.29], [8.241, 3.24, 21.942], [8.238, 5.769, 22.14], [8.975, 6.787, 16.24], [3.054, 0.606, 18.775], [4.734, 1.995, 23.525], [4.738, 7.242, 23.53], [9.986, 6.094, 23.956], [9.987, 4.655, 22.428], [8.063, 9.068, 11.204], [1.237, 7.241, 23.535], [1.975, 0.94, 14.66], [6.488, 8.538, 23.904], [2.104, 6.55, 17.33], [4.736, 8.494, 21.948], [6.483, 0.849, 23.953], [1.36, 3.317, 19.857], [7.136, 0.924, 16.832], [6.325, 7.627, 14.808], [7.122, 6.052, 15.771], [1.389, 4.257, 18.158], [6.928, 6.145, 11.363], [10.084, 0.321, 18.704], [2.969, 5.659, 18.855], [8.364, 9.09, 13.125], [1.563, 4.978, 16.372], [3.865, 10.487, 15.202], [10.192, 9.873, 20.332], [2.356, 5.925, 14.948], [8.17, 8.002, 19.684], [4.307, 2.201, 17.951], [7.164, 9.998, 14.186], [6.708, 9.498, 20.243], [7.208, 2.898, 16.598], [2.984, 7.263, 19.797], [8.712, 1.523, 19.158], [4.963, 8.972, 15.46], [6.482, 7.051, 19.723], [1.014, 9.416, 18.131], [8.376, 7.466, 14.053], [4.67, 1.651, 15.452]]}, "structure_after_r2SCAN": {"cell_angstrom": [10.5, 10.5, 29.0], "elements": "O O O Si O O Si O O Si Si Si O O Si Si O Si O Si O Si Si Si O O Si O Si O O O Si Si O O Si O O Si O O Si O O O O O O O O O O Si O Si Si O O Si O O O O O O O O Si O O O O O O O Hf Hf Hf Hf Hf Hf O Hf O Hf O O O O Hf O Hf O O O Hf O O Hf O O O O O O Hf Hf O O O O Hf Hf O O O O O O O O O O Hf O O O O O Hf Hf Hf Hf O Hf O Hf O O O O O Hf O Ta O O O Ta Li Ta Ta Ta O O Ta O O O Li O O O O O O O", "tags": "100100001000001110111101111100100010100001000010111100110001100001110101211222212111111212221122221122111111212121212111212221212211222212121221111111111111111111111111", "positions_angstrom": [[1.175, -0.006, 12.569], [1.394, 6.51, 7.299], [8.62, 4.161, 5.041], [0.407, 6.722, 10.901], [8.257, 10.079, 8.581], [5.277, 7.773, 5.513], [3.845, 8.242, 6.081], [9.301, 0.424, 6.48], [5.417, 8.06, 10.17], [4.896, 7.31, 8.792], [1.675, 0.043, 8.667], [8.517, 4.153, 8.169], [9.757, 8.275, 7.213], [2.667, 0.768, 7.63], [8.466, 10.271, 10.212], [6.951, 2.489, 10.956], [5.584, 2.369, 11.84], [6.628, 7.547, 6.367], [4.064, 6.028, 9.375], [2.418, 0.77, 13.196], [4.056, 1.997, 9.777], [4.256, 2.969, 16.686], [4.367, 3.67, 6.084], [5.732, 7.25, 11.582], [9.574, 10.011, 14.236], [0.927, 1.519, 19.105], [8.216, 5.223, 11.05], [0.635, 8.197, 11.578], [2.022, 5.938, 5.916], [6.277, 7.185, 7.934], [7.775, 1.104, 10.841], [3.202, 4.806, 5.95], [3.911, 0.792, 6.619], [8.727, 9.536, 7.13], [6.481, 2.778, 9.413], [3.847, 7.892, 7.685], [0.874, 9.768, 11.198], [3.892, 2.138, 5.661], [4.679, 3.568, 7.673], [0.535, 7.675, 8.019], [0.061, 2.708, 6.21], [7.876, 3.697, 11.561], [7.195, 4.681, 5.712], [7.486, 8.92, 6.299], [1.434, 8.998, 8.263], [0.747, 5.16, 5.199], [2.636, 0.266, 16.983], [3.81, 9.864, 5.838], [10.484, 7.04, 9.383], [10.042, 10.352, 10.536], [10.144, 5.338, 16.189], [2.899, 1.995, 12.26], [7.202, 4.192, 7.25], [10.064, 4.243, 5.861], [9.648, 5.88, 11.55], [3.433, 5.678, 10.851], [5.148, 2.332, 8.602], [7.341, 6.294, 5.65], [0.371, 0.977, 8.466], [4.05, 2.593, 11.298], [2.074, 10.31, 10.221], [2.702, 7.331, 5.327], [9.688, 4.899, 7.312], [8.979, 2.593, 8.286], [5.714, 4.137, 5.234], [1.835, 5.963, 10.951], [3.688, 4.142, 11.165], [8.342, 5.036, 9.466], [9.943, 1.676, 7.334], [4.31, 6.532, 11.912], [5.21, 1.019, 7.615], [6.151, 8.073, 12.919], [9.896, 0.826, 24.202], [7.604, 4.134, 18.228], [3.014, 2.026, 20.36], [1.147, 3.219, 22.186], [2.899, 4.636, 22.667], [1.147, 1.974, 23.773], [8.152, 7.218, 23.777], [8.211, 10.134, 16.133], [6.399, 4.637, 22.666], [6.588, 0.432, 18.958], [4.578, 4.866, 18.766], [7.997, 3.391, 20.029], [9.879, 0.648, 16.92], [3.379, 7.284, 16.157], [6.389, 4.442, 20.617], [8.158, 8.468, 22.194], [4.74, 10.029, 18.793], [1.148, 5.747, 22.386], [9.9, 9.882, 22.68], [1.15, 8.468, 22.193], [1.19, 8.273, 20.105], [9.897, 8.563, 16.311], [9.903, 8.515, 24.156], [2.898, 8.517, 24.15], [8.148, 1.971, 23.772], [2.896, 3.269, 24.142], [4.8, 6.566, 14.914], [4.603, 3.369, 20.053], [9.897, 3.267, 24.147], [4.647, 0.498, 22.383], [8.16, 6.842, 18.286], [9.842, 7.361, 20.174], [8.326, 9.534, 18.559], [2.836, 4.492, 20.607], [4.672, 8.177, 19.784], [0.859, 9.944, 16.118], [4.65, 5.751, 22.378], [2.798, 3.556, 16.311], [6.396, 3.268, 24.137], [2.344, 8.82, 15.402], [2.896, 9.885, 22.676], [6.188, 5.551, 17.888], [2.903, 6.074, 24.195], [2.724, 9.742, 20.471], [8.15, 0.495, 22.387], [9.873, 4.075, 20.502], [7.259, 8.461, 16.428], [4.761, 7.324, 17.84], [2.898, 0.828, 24.198], [6.225, 2.01, 20.008], [1.146, 0.496, 22.388], [4.645, 3.224, 22.183], [6.398, 9.886, 22.675], [5.514, 3.972, 16.565], [6.4, 6.074, 24.194], [3.766, 10.404, 13.486], [8.154, 3.219, 22.185], [8.151, 5.748, 22.383], [8.867, 6.85, 16.427], [2.947, 0.623, 18.999], [4.646, 1.974, 23.767], [4.651, 7.221, 23.773], [9.899, 6.072, 24.199], [9.9, 4.634, 22.671], [8.033, 9.111, 11.281], [1.15, 7.219, 23.778], [1.915, 0.916, 14.744], [6.401, 8.516, 24.147], [2.075, 6.543, 17.554], [4.649, 8.473, 22.191], [6.396, 0.828, 24.196], [1.26, 3.326, 20.093], [7.052, 0.941, 17.041], [6.243, 7.673, 14.928], [7.029, 6.106, 15.929], [1.293, 4.262, 18.385], [6.95, 6.176, 11.354], [9.983, 0.316, 18.917], [2.893, 5.655, 19.103], [8.278, 9.127, 13.24], [1.472, 4.998, 16.605], [3.778, 10.511, 15.409], [10.088, 9.873, 20.552], [2.287, 5.931, 15.174], [8.081, 8.025, 19.898], [4.223, 2.227, 18.174], [7.044, 9.966, 14.335], [6.649, 9.513, 20.459], [7.091, 2.933, 16.819], [2.9, 7.277, 20.017], [8.614, 1.524, 19.384], [4.898, 9.0, 15.653], [6.398, 7.068, 19.964], [0.939, 9.439, 18.341], [8.31, 7.51, 14.177], [4.583, 1.677, 15.665]]}, "run_times": ["melt and quench of 2 cells with the learned potential PET-MAD, 64 runs (168 atoms): 2,199 to 11,601 s each on 4 vCPUs (AMD EPYC, Intel Xeon).", "r²SCAN relaxation, 127 runs (168 atoms): 124 to 690 s each on 16 vCPUs (AMD EPYC, Intel Xeon).", "HSE06 single point, 4 runs (168 atoms): 436 to 1,161 s each on 16 vCPUs (AMD EPYC, Intel Xeon)."]}